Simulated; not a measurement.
{"step": "SiH2I2* → SiHI2* + H*", "covered_by": "CO*, 4 in the cell, or 3.6 a nm²", "face": "CoSi₂(111)", "about": "Part of a network of reactions for the thermal atomic layer deposition of CoSi2 on itself. The slab was cut from the crystal at rev-vdW-DF2's lattice (a = 5.349 Å), and is 10.7 Å thick, with its lowest 50% of atoms held and Si outermost. In rev-vdW-DF2 it had the lowest surface energy of 18 endings of 9 low-index faces that aren't polar, each in its smallest cell, at chemical potentials midway between those of the film's equilibria with its two neighbouring solids. In rev-vdW-DF2's tests of this slab with Cl, CO and an adatom, a finer k-mesh than the energies' moved an energy of adsorption by up to 0.02 eV (1.6%), a wider cell (where the site was the same) by 0.01 eV (1.2%), and more held layers by 0.09 eV (7.5%), where the percentages are of those energies' mean size.", "method": "Plane-wave PAW DFT in our DFT code. rev-vdW-DF2 made the structures and vibrations, from starts that learned potentials proposed, and r²SCAN+rVV10, optB88-vdW and RPBE are single points on those structures. optB88-vdW is close kin to rev-vdW-DF2, so their agreement shows little. RPBE has no dispersion, so it binds large fragments too weakly, to the slab and to each other. A star marks what is adsorbed. Energies are electronic, with no zero-point energy unless they say so. PET-MAD ran with D3 dispersion. The slab is Co36Si72, with its lowest 54 atoms held, in a cell of 1.12 nm² by 30 Å, with a dipole correction. Its k-mesh is 2×2 shifted for structures and 3×3 shifted for energies, which are extrapolated from a Gaussian smearing of 0.2 eV. Each energy had a search for lower electronic states. rev-vdW-DF2's also tested for a magnet, and the other methods have spin only where it found one. In a bond or a structure the slab's atoms are marked (s) and the layer's (l), and z is from the slab's highest atom under the layer alone. Atoms count as bonded within 1.22 times the sum of their covalent radii plus 0.1 Å, and hollows of different stacking aren't told apart. Wavenumbers are with the slab held still, so by the reduced mass the stretch of a bond to one of its atoms is too low, by up to about half where that atom is much the lighter. The layer is held still too, so the stretch of a heavy atom's bond to one of its light atoms can be several times too low. The layer's copies are spectators, and whatever the equation names is added to them. Every structure has that same count, which stay whole on the slab but are arranged anew, and its energy is taken against the layer alone, as its own search arranged it, which needn't be the lowest way. What is added can squeeze the spectators into the rest of a small cell, which can cost more than on a wide face at this coverage. Only a metal atom that is added, bare or in a complex, may bond to spectators, and not if one of its ligands is their like. Any other bond to one counts as another species, and so as another step. Whether such a layer would form, or last at a process's temperature, isn't tested here. Each reactant and product is at its lowest found, in a cell of its own with the whole layer. But SiH2I2* was sought by landing the free molecule, so a lower form may lie behind a barrier. A path may pass through such a form, and the values still count from the given one.", "the_layer_alone_in_rev-vdW-DF2": {"copies_by_their_bonds": {"C to 1 Co": 4}}, "search": "The learned potential PET-MAD began 18 scans and 40 guesses with the bonds half made, tried tops in 112 further arrangements of the spectators, and refined the lowest. DFT tried 2 of its lowest paths, and a lower one may exist. Moves between sites, of the spectators too, are taken to be faster than the step.", "known_errors": ["Against 15 barriers of small molecules on Ru, Rh, Ir and NiAl, derived from measurements (three are those of functionals that match molecular beams, one of them RPBE), the mean absolute error was 0.41 eV (46% of the mean size) in rev-vdW-DF2, 0.50 (55%) in r²SCAN+rVV10, 0.35 (39%) in optB88-vdW and 0.16 (18%) in RPBE. On average rev-vdW-DF2 put the 7 from the gas 0.56 eV (77%) too low, the 5 splittings on the surface 0.29 eV (31%) too low and the 3 recombinations 0.28 eV (22%) too high. In rev-vdW-DF2, 29 differences between them of over 0.2 eV (0.87 on average) were 58% off, and 86% had the right sign. So rev-vdW-DF2 missed our pass mark (0.2 eV and 25%, with differences under 50% off and 85% right in sign). RPBE met it. Trends between faces are barely tested. No measured case had a halogen, a precursor or a large ligand, or was on Mo or a silicide.", "That check is of clean faces. Among spectators only two values were checked, water's binding among O on Ru and CO's barrier to burning among O on Rh (with 0.44 of a layer, against the measured 0.5), and the mean absolute error was 0.18 eV (20% of the mean size) in rev-vdW-DF2, 0.33 (37%) in r²SCAN+rVV10, 0.18 (21%) in optB88-vdW and 0.27 (30%) in RPBE. These are too few for a pass.", "A lower arrangement may exist. A fragment that is no step's reactant has seldom had such a start.", "Of 161 random states and tops on covered faces, a search twice as long from another seed found one lower by over 0.1 eV for 29 (18%), by 1.12 eV at most, and only a higher one for 25. It found one for 1 of the 2 that had none.", "In 14 random cases with no spin in the narrower cells, VASP's r²SCAN+rVV10 gave the saddles' heights over their two ends within 0.008 eV of this program's on average (1.0% of their mean size), and 0.04 eV at worst."], "outcome": "The top is a saddle that was converged on DFT's forces, with a negative curvature along its mode. DFT relaxations from its two sides gave the structures before and after it. Those could stop at 0.05 eV/Å, so either may be a shelf and no true minimum.", "top_above_the_reactants_eV": {"covered": {"rev-vdW-DF2": 0.66, "r²SCAN+rVV10": 0.64, "optB88-vdW": 0.74, "RPBE": 0.71, "range": "0.10 eV, 15% of their mean size (0.10 eV without RPBE)"}, "clean": {"rev-vdW-DF2": 0.33, "r²SCAN+rVV10": 0.27, "optB88-vdW": 0.37, "RPBE": 0.25}}, "top_above_the_free_molecule_eV": {"covered": {"rev-vdW-DF2": 0.07, "r²SCAN+rVV10": 0.07, "optB88-vdW": 0.01, "RPBE": 1.05, "range": "1.04 eV, 347% of their mean size (0.06 eV without RPBE)", "signs": "too near zero to tell"}, "clean": {"rev-vdW-DF2": -0.2, "r²SCAN+rVV10": -0.27, "optB88-vdW": -0.26, "RPBE": 0.49}}, "top_above_the_products_eV": {"covered": {"rev-vdW-DF2": 1.28, "r²SCAN+rVV10": 1.44, "optB88-vdW": 1.23, "RPBE": 1.0, "range": "0.44 eV, 36% of their mean size (0.21 eV without RPBE)"}, "clean": {"rev-vdW-DF2": 1.51, "r²SCAN+rVV10": 1.68, "optB88-vdW": 1.37, "RPBE": 1.18}}, "reaction_energy_eV": {"covered": {"rev-vdW-DF2": -0.62, "r²SCAN+rVV10": -0.8, "optB88-vdW": -0.49, "RPBE": -0.29, "range": "0.51 eV, 93% of their mean size (0.31 eV without RPBE)", "signs": "agree"}, "clean": {"rev-vdW-DF2": -1.18, "r²SCAN+rVV10": -1.42, "optB88-vdW": -1.0, "RPBE": -0.93}}, "rise_of_the_top_from_the_clean_face_eV": {"rev-vdW-DF2": 0.28, "r²SCAN+rVV10": 0.34, "optB88-vdW": 0.27, "RPBE": 0.56, "range": "0.29 eV, 80% of their mean size (0.07 eV without RPBE)", "signs": "agree"}, "rates": {"about": "By transition-state theory, at kT/h over the highest in free energy of the top and the two sides, with no tunnelling, diffusion or count of equivalent paths. Where two fragments meet, a constant is per site, and is to be multiplied by both coverages. The adsorbate's atoms vibrate harmonically on a rigid slab, with imaginary modes and those under 50 cm⁻¹ raised to that, which understates the entropy of what is loosely bound. They leave out the layer's own vibrations and the entropy of its arrangements.", "°C": [200, 300, 400], "forward": {"rev-vdW-DF2_zero_point_change_to_the_top_eV": -0.09, "rev-vdW-DF2_prefactor_over_the_top_at_300_°C_per_s": "2.6e+12", "log10_rate_constant_per_s": {"rev-vdW-DF2": [6.3, 7.4, 8.1], "r²SCAN+rVV10": [6.5, 7.6, 8.3], "optB88-vdW": [5.4, 6.6, 7.5], "RPBE": [5.8, 7.0, 7.8], "range": [1.1, 1.0, 0.8], "range_without_RPBE": [1.1, 1.0, 0.8]}}, "backward": {"rev-vdW-DF2_zero_point_change_to_the_top_eV": -0.07, "rev-vdW-DF2_prefactor_over_the_top_at_300_°C_per_s": "1.0e+13", "log10_rate_constant_per_s": {"rev-vdW-DF2": [0.1, 2.4, 4.0], "r²SCAN+rVV10": [-1.6, 1.0, 2.8], "optB88-vdW": [0.6, 2.8, 4.4], "RPBE": [3.1, 4.8, 6.1], "range": [4.7, 3.8, 3.3], "range_without_RPBE": [2.2, 1.8, 1.6]}}, "from_the_gas": {"about": "Of an ideal gas that is trapped at every collision, and then either leaves or takes this step, on 15 sites a nm². It assumes a free way to where the path begins, which may be a ready hole in the layer, so the real chance may be orders of magnitude lower.", "collisions_per_site_and_s_at_10_Pa": [4800.0, 4400.0, 4000.0], "log10_chance_per_collision_if_the_way_in_is_free": {"rev-vdW-DF2": [-4.9, -4.7, -4.5], "r²SCAN+rVV10": [-4.9, -4.7, -4.5], "optB88-vdW": [-4.2, -4.1, -4.0], "RPBE": [-15.3, -13.2, -11.8], "range": [11.1, 9.1, 7.8], "range_without_RPBE": [0.7, 0.6, 0.5]}}}, "in_rev-vdW-DF2": {"apart": {"SiH2I2*": "no bond to the slab", "H*": "H to 1 Si", "SiHI2*": "Si to 1 Co and 2 Si; I to 1 Si"}, "along_the_path": {"before": {"eV_against_the_top_on_the_structures_mesh": -0.55, "parting_Si2–H4_Å": 1.49, "bonded": "it lies clear of the slab"}, "top": {"eV_against_the_top_on_the_structures_mesh": 0.0, "parting_Si2–H4_Å": 1.7, "bonded": "Si to 1 Si; H to 1 Si"}, "after": {"eV_against_the_top_on_the_structures_mesh": -1.13, "parting_Si2–H4_Å": 3.19, "bonded": "Si to 1 Si; H to 1 Co and 1 Si"}}, "at_the_top": {"bonds_to_the_slab_Å": {"Si2–Si(s)": [2.7], "H4–Si(s)": [1.7]}, "own_bonds_Å": {"I1–Si2": 2.46, "Si2–H3": 1.49, "Si2–H4": 1.7, "Si2–I5": 2.46}, "bader_charge_e": -0.19, "bader_charges_e": {"I1": -0.44, "Si2": 1.87, "H3": -0.59, "H4": -0.59, "I5": -0.44}, "work_function_eV": {"the_layer_alone": 5.38, "with_it": 5.09}, "wavenumbers_cm-1": "525i 12 14 18 42 51 96 230 370 374 634 662 693 1288 2127", "to_the_nearest_spectators_Å": ["H3–O(l) 3.24", "I5–O(l) 4.26", "I1–O(l) 4.28"], "structure_Å": "I1 0.00 0.00 3.56; Si2 -0.18 -2.27 2.63; H3 1.09 -3.01 2.85; H4 -0.99 -1.80 1.20; I5 -2.07 -3.55 3.55; Si(s) 0.00 -2.37 -0.07; O(l) 3.90 -4.62 2.64; O(l) -5.61 -1.37 2.65; O(l) -3.68 1.99 2.65"}}, "notes": ["On the clean face, the saddle's mode hardly changes the reacting Si–H distance, so it's mainly another motion, such as a turn, a slide or an approach to the slab.", "In RPBE the reactant lies above the free molecule at this structure, so barriers and rates from that state mean little there."], "doubts": ["Some of these results are doubtful; see the notes after them."], "notes_on_the_results": {"doubts": ["In rev-vdW-DF2 2 of 6 starts of SiHI2* on the clean face didn't stay as they were. The lowest of those became SiHI* + I*, 0.36 eV below the given state, which may be short-lived."]}, "run_times": ["a search for a fragment's layers with the learned potential PET-MAD (144 atoms): 5,457 s on 16 vCPUs (AMD EPYC).", "anneals by molecular dynamics, and relaxations with a learned potential, and not DFT (116 atoms): 148 s on one shared H100.", "relaxations with a learned potential, and not DFT (116 atoms): 1 s on one shared H100.", "rev-vdW-DF2 relaxation of a slab in our DFT code, 4 runs (116 atoms): 117 to 193 s each on 16 vCPUs (AMD EPYC, Intel Xeon).", "rev-vdW-DF2 single point on a slab in our DFT code, with a search for lower electronic states, 4 runs (116 to 121 atoms): 44 to 869 s each on 16 vCPUs (AMD EPYC, Intel Xeon).", "a search for a fragment's poses with the learned potential PET-MAD (113 atoms): 597 s on 16 vCPUs (AMD EPYC).", "a search for a step's saddles with the learned potential PET-MAD, 2 runs (113 to 121 atoms): 2,567 to 3,788 s each on 16 vCPUs (AMD EPYC).", "a search for a fragment's poses among spectators with the learned potential PET-MAD (121 atoms): 418 s on 16 vCPUs (AMD EPYC).", "rev-vdW-DF2 search for a saddle and its ends in our DFT code, with the learned potential PET-MAD choosing the steps (121 atoms): 2,350 s on 16 vCPUs (Intel Xeon).", "r²SCAN+rVV10 single point on a slab in our DFT code, with a search for lower electronic states, 2 runs (116 to 121 atoms): 242 to 807 s each on 16 vCPUs (AMD EPYC, Intel Xeon).", "optB88-vdW single point on a slab in our DFT code, with a search for lower electronic states, 2 runs (116 to 121 atoms): 76 to 160 s each on 16 vCPUs (AMD EPYC).", "RPBE single point on a slab in our DFT code, with a search for lower electronic states, 2 runs (116 to 121 atoms): 39 to 52 s each on 16 vCPUs (AMD EPYC).", "rev-vdW-DF2 force constants of an adsorbate by finite differences in our DFT code (121 atoms): 1,048 s on 16 vCPUs (Intel Xeon)."]}